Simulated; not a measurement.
{"material": "amorphous Si₇₆H₂₄ at 2.041 g/cm³", "nominal_atomic_percent": {"H": 24.0, "Si": 76.0}, "how_its_cells_were_made": "Learned potentials (NEPs) cooled 6 melts of about 118 atoms (starting temperature 1900 to 2300 K) at 4.5 to 81 K/ps, at the stated density. Of several coolings of each, the amorphous one of lowest energy was annealed by the learned potential PET-MAD. The amorphous ones were 6 from NEP89. VASP, in r²SCAN+rVV10 without spin, then relaxed each glass's atoms at 0 K. Springs hindered gas molecules from forming while it was hot. The density is an input. So fast a quench leaves far more dangling bonds than a real film has, and the composition may really crystallise or unmix.", "cells": 6, "density": {"method": "It's an input.", "g_per_cm3": 2.04}, "pressure": {"method": "The static pressure at that density, in r²SCAN+rVV10 by our DFT code.", "known_error": "It was within 1.5 GPa of VASP's in 19 films. It depends on the quench, and isn't a prediction of a deposited film's stress.", "gpa": 1.2}, "thermal_conductivity": {"method": "Calculated by the harmonic theory of Allen and Feldman, in r²SCAN+rVV10 without spin, by our plane-wave PAW DFT code. That relaxed each cell's atoms again at its volume, to 0.003 eV/Å, and found its force constants by perturbation theory, at 500 eV and the k-point (¼, ¼, ¼). They were interpolated to 4×4×4 wavevectors, with the long-ranged forces of the Born charges. Those forces are left out in cells 1 and 5, where the filled and empty levels at that k-point, which may be a defect's, lie within 0.5 eV, and the levels there are smeared by 0.05 eV. A mode's diffusivity sums its couplings to the others by the heat flux, and we gave that sum's delta function a Gaussian's standard deviation of 1.1 to 1.2 meV, which is four spacings of the lower half of the modes. The modes have Bose–Einstein statistics, and the structure is frozen at every temperature. Anharmonicity, the long free paths of sound waves, any electrons' heat and a film's interfaces are left out.", "known_error": "It failed its check, and can read far too low. For 17 films of silicon nitride, silicon and carbon at room temperature, it gave a median 0.7 of the measured value, and 0.4 to 1.0 for eight in ten. It told them apart no better than one constant does. Hydrogenated silicon came out at a third of the measured value, and a bulk diamond-like carbon at under a tenth. Three carbon films read 0.8 to 1.5 at room temperature, and 0.4 to 0.9 at 100 K.", "numerical_tests": "In tests on ten networks' cells, more k-points moved the value at 300 K by 1% or less, and the Born charges' forces by up to 3%. Twice the atoms raised silicon's by 11%. VASP's force constants, with our own sum, agreed within about 1% in one cell.", "cautions": ["Some of these results are doubtful; see the notes after them."], "at_300_k_w_per_m_k": 0.56, "its_standard_error_over_the_cells": 0.005, "by_cell_at_300_k_w_per_m_k": {"1": 0.548, "2": 0.555, "3": 0.569, "4": 0.572, "5": 0.547, "6": 0.57}, "thermal_diffusivity_at_300_k_mm2_per_s": 0.34, "by_temperature_w_per_m_k": {"100 K": 0.346, "150 K": 0.445, "200 K": 0.502, "250 K": 0.538, "300 K": 0.56, "400 K": 0.586, "500 K": 0.599, "600 K": 0.606}, "notes_on_the_results": {"cautions": ["In cells 1, 2, 3, 4 and 6, halving or doubling the Gaussian changes the value at 100 K by 11 to 14%."]}}, "minimum_thermal_conductivity": {"method": "Cahill and Pohl's formula, for comparison, with the speeds of sound from Voigt's averages of VASP's r²SCAN+rVV10 elastic constants. For those a learned potential proposed how the ions follow a strain.", "known_error": "For 17 films, the value at 300 K was a median 0.75 of the measured one, and 0.55 to 1.5 for eight in ten. It told them apart no better than one constant does.", "longitudinal_and_transverse_speeds_km_per_s": [6.89, 4.01], "at_300_k_w_per_m_k": 1.0, "at_high_temperature_w_per_m_k": 1.2}, "thermodynamics": {"method": "Our harmonic sums over the same r²SCAN+rVV10 modes of our DFT code, at constant volume.", "known_error": "They weren't checked against measurements. They leave out anharmonicity, expansion, the glass transition and the configurational entropy.", "heat_capacity_j_per_g_k": {"100 K": 0.312, "150 K": 0.488, "200 K": 0.629, "250 K": 0.733, "300 K": 0.808, "400 K": 0.903, "500 K": 0.96, "600 K": 0.998}, "vibrational_entropy_at_300_k_j_per_k_and_mole_of_atoms": 17.3, "zero_point_energy_mev_per_atom": 94.3}, "vibrations": {"method": "Our sums over the same harmonic r²SCAN+rVV10 modes and Allen–Feldman diffusivities of our DFT code, with the cells pooled. A participation ratio is 1 where all atoms share a mode's energy equally.", "known_error": "They weren't checked against measurements. In four cells of various glasses, VASP's wavenumbers agreed within about 5 cm⁻¹ (root mean square). So small a cell describes the lowest band poorly, and overstates a localised mode's participation ratio.", "columns": ["per cent of the modes", "their mean diffusivity in mm²/s", "per cent of the conductivity at 300 K", "their mean participation ratio at Γ", "per cent of the infrared intensity at Γ, by the Born charges of cells 2, 3, 4 and 6"], "by_wavenumber_per_cm": {"0 to 100": [4.9, 1.105, 22.5, 0.38, 0.3], "100 to 200": [22.3, 0.485, 43.7, 0.45, 1.9], "200 to 300": [9.0, 0.394, 13.2, 0.34, 1.6], "300 to 400": [12.7, 0.27, 11.5, 0.36, 1.7], "400 to 500": [21.2, 0.117, 7.3, 0.31, 2.7], "500 to 600": [10.6, 0.04, 1.0, 0.12, 9.9], "600 to 700": [8.1, 0.041, 0.7, 0.05, 37.1], "700 to 800": [1.8, 0.014, 0.0, 0.03, 9.2], "800 to 900": [0.9, 0.005, 0.0, 0.03, 4.5], "900 to 1000": [0.5, 0.002, 0.0, 0.02, 1.6], "2000 to 2100": [1.0, 0.001, 0.0, 0.01, 7.3], "2100 to 2200": [5.8, 0.004, 0.0, 0.02, 20.4], "2200 to 2300": [1.0, 0.002, 0.0, 0.01, 1.7]}}, "dielectric_response": {"method": "Perturbation theory in r²SCAN+rVV10 by our DFT code, on a shifted 2×2×2 mesh, with the ions' part from the harmonic modes at Γ. One soft mode can dominate that part in a cell, so these are medians over cells 2, 3, 4 and 6.", "known_error": "These weren't checked against measurements, and defect levels in a quenched cell's gap can inflate them. In 16 cells the electronic constant was a median 7% above that of a method in VASP, and the static one 11%.", "electronic_dielectric_constant": 11.6, "static_dielectric_constant": 12.5, "mean_born_charges_e": {"H": -0.61, "Si": 0.19}}, "run_times": ["r²SCAN+rVV10 relaxation, perturbation theory and Allen–Feldman sums in our DFT code, 2 runs (117 to 123 atoms): 1,531 to 1,910 s each on 16 vCPUs (AMD EPYC).", "r²SCAN+rVV10 relaxation, perturbation theory with a field and Allen–Feldman sums in our DFT code, 4 runs (117 to 118 atoms): 1,634 to 2,135 s each on 16 vCPUs (AMD EPYC)."]}